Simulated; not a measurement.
{"series": "on α-cristobalite SiO₂(101) with 4.9 single silanols per nm²: first a precursor of Si binds at O–H and loses NMe₂ as HNMe₂; and in this step the radical O takes a hydrogen from the grafted group's NMe₂", "what_changes": "the rest of the precursor", "about": "These values are gathered from the members' own records, and the series may have further members that aren't given here. A pair of members is compared in the methods that have both. The methods disagree on it if two put it in opposite orders, each by more than any stated margin, and it's otherwise too close to tell if one is within that margin. Signs are counted likewise. A percentage is null where the mean size is within the margin. Agreement between methods doesn't show that they're right.", "quantities": [{"quantity": "the reaction energy, in eV", "methods_and_checks": ["Plane-wave PAW DFT on slabs in the DFT code, with no zero-point terms. A learned potential proposed the structures, r²SCAN+rVV10 converged them, and any other method is a single point on those. This sort of step hasn't been checked against measurements. Where 17 of our saddles' energies from the gas were set against experiments, mostly for small molecules on silicon and metals, r²SCAN+rVV10 was off by 0.38 eV on average (70% of their mean size), and too low in 16. On the same structures the error was 0.30 eV (55%) in rev-vdW-DF2, 0.28 eV (51%) in RPBE. RPBE has no dispersion term, so can put a state that dispersion binds, as it does a large adsorbed molecule, far too high. The methods' agreement is therefore also counted without it."], "members": [{"member": "SiH(NMe₂)₃", "r²SCAN+rVV10": -0.67, "HSE06-D3(BJ)": -0.54, "rev-vdW-DF2": -0.72, "RPBE": -0.77, "ωB97M-V": -0.46}, {"member": "SiMe₂(NMe₂)₂", "r²SCAN+rVV10": -0.53, "HSE06-D3(BJ)": -0.42, "rev-vdW-DF2": -0.57, "RPBE": -0.66, "ωB97M-V": -0.36}], "agreement": {"margin": 0.03, "all methods but RPBE": {"on_each_member's_sign": {"agree": 2, "disagree": 0}, "on_each_pair's_order": {"agree": 1, "disagree": 0}}, "all methods": {"on_each_member's_sign": {"agree": 2, "disagree": 0}, "on_each_pair's_order": {"agree": 1, "disagree": 0}}, "HSE06-D3(BJ) against r²SCAN+rVV10": {"on_each_member's_sign": {"agree": 2, "disagree": 0}, "on_each_pair's_order": {"agree": 1, "disagree": 0}, "mean_difference": 0.12, "mean_absolute_difference_as_percent_of_the_mean_size": 20.0, "mean_absolute_difference_in_changes_between_members_as_percent_of_their_mean_size": 14.3}, "rev-vdW-DF2 against r²SCAN+rVV10": {"on_each_member's_sign": {"agree": 2, "disagree": 0}, "on_each_pair's_order": {"agree": 1, "disagree": 0}, "mean_difference": -0.045, "mean_absolute_difference_as_percent_of_the_mean_size": 7.5, "mean_absolute_difference_in_changes_between_members_as_percent_of_their_mean_size": 7.1}, "ωB97M-V against r²SCAN+rVV10": {"on_each_member's_sign": {"agree": 2, "disagree": 0}, "on_each_pair's_order": {"agree": 1, "disagree": 0}, "mean_difference": 0.19, "mean_absolute_difference_as_percent_of_the_mean_size": 31.7, "mean_absolute_difference_in_changes_between_members_as_percent_of_their_mean_size": 28.6}, "RPBE against r²SCAN+rVV10": {"on_each_member's_sign": {"agree": 2, "disagree": 0}, "on_each_pair's_order": {"agree": 1, "disagree": 0}, "mean_difference": -0.115, "mean_absolute_difference_as_percent_of_the_mean_size": 19.2, "mean_absolute_difference_in_changes_between_members_as_percent_of_their_mean_size": 21.4}}}]}